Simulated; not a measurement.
{"property": "migration barrier of a dopant or an impurity", "host": "CoSi2", "host_structure": "fluorite-type", "guest": "Pd", "defect": "Pd on a site of Co, paired with a vacancy of Co", "definition": "The highest point of the lowest path that was found on which the guest can travel without end in at least one direction, counted from the defect's lowest form (a form is a relaxed local minimum). As for diffusion in equilibrium, the path needn't pass through that form, though a guest that starts there has to get out of it first. Only paths on which the vacancy stays within 5.2 Å of the guest's site count, so the path has any way that the vacancy needs round the guest as well as their exchange. At most one host atom may be on a site of another element, and it has to stay near the guest. It leaves out the energy to form the vacancy.", "method": "Plane-wave PAW DFT in our DFT code, on the host's r²SCAN lattice, with the supercell fixed and all atoms free. Forms were relaxed from many starts and joined by climbing-image elastic bands, in r²SCAN at 420 eV, in 96 sites with 2×2×2 k-points. In all it took 28 relaxations and 42 bands in r²SCAN. r²SCAN's barrier is from single points on the deciding structures, at 520 eV with 5×5×5 k-points. It has no spin polarisation. There is no zero-point, thermal, spin–orbit or added dispersion term.", "known_errors": "r²SCAN missed 10 measured activation energies of solutes in Cu and Al by 0.23 eV on average (at worst 0.56 too low). No other host was checked. The search can miss a lower form or path. A second one, with other random starts and twice the effort, moved 3 of 97 barriers by over 0.1 eV. VASP, on the same structures, came within 0.02 eV of 18 r²SCAN barriers of closed-shell defects in hosts with a gap, on average, and 0.11 at worst.", "migration_barrier_eV": {"r2SCAN": 2.61}, "r2SCAN_barrier_is_for_travel": "in all three dimensions", "highest_hop_in_which_the_guest_moves": {"top_over_the_lowest_form_eV": {"r2SCAN": 2.61}, "top_over_its_own_lower_end_in_r2SCAN_as_relaxed_eV": 1.29}, "directions": {"about": "These are r²SCAN's as relaxed, and those by extent count from form A. Directions and planes are in the conventional cell, and stand for their equivalents, which together may span more dimensions than one path does. All but the lowest had a lighter search, and so are upper bounds.", "r2SCAN_barriers_by_extent_of_travel_eV": {"in all three dimensions": 2.41}}, "path": {"about": "Structures and energies here are r²SCAN's as relaxed, before the final single points, and energies count from form A. A letter stands for all of a form's copies by symmetry, and a hop may be taken either way. Up to five of the lowest forms are listed, with those on the path. Other atoms than those named may lie well off their sites.", "forms": {"A": {"r2SCAN_energy_eV": 0.0, "is": "Pd on a site of Co, with a site of Co empty 3.8 Å from its own. Nearest to the guest are 8 Si at 2.43 to 2.47 Å."}, "B": {"r2SCAN_energy_eV": 1.12, "is": "Pd on a site of Co, with a site of Co empty 3.8 Å from its own. Nearest to the guest are 8 Si at 2.43 to 2.50 Å and 1 Co at 2.62 Å."}, "C": {"r2SCAN_energy_eV": 1.39, "is": "Pd on a site of Co, with a site of Co empty 3.8 Å from its own. Nearest to the guest are 8 Si at 2.43 to 2.52 Å and 1 Co at 2.59 Å."}, "D": {"r2SCAN_energy_eV": 1.45, "is": "Pd on a site of Co, with a site of Co empty 3.8 Å from its own. Nearest to the guest are 8 Si at 2.37 to 2.47 Å."}, "E": {"r2SCAN_energy_eV": 1.7, "is": "Pd on a site of Co, with a site of Si empty 2.3 Å from its own, and a host atom on another element's site. Nearest to the guest are 7 Si at 2.38 to 2.53 Å and 1 Co at 2.62 Å."}, "F": {"r2SCAN_energy_eV": 1.78, "is": "Pd between the sites, which leaves two sites empty, 3.8 Å apart. Nearest to the guest are 8 Si at 2.33 to 2.65 Å and at least 4 Co at 2.59 to 2.71 Å."}, "G": {"r2SCAN_energy_eV": 1.96, "is": "Pd on a site of Si, with a site of Co empty 2.3 Å from its own, and a host atom on another element's site. Nearest to the guest are 4 Si at 2.30 to 2.53 Å, 2 Co at 2.52 to 2.55 Å and 3 Si at 2.80 to 2.81 Å."}}, "hops": [{"hop": 1, "between": ["A", "F"], "largest_moves": "Pd by 2.4 Å", "r2SCAN_energies_along_it_eV": [0.0, 0.25, 0.94, 1.79, 2.06, 1.94, 1.81, 1.78]}, {"hop": 2, "between": ["A", "B"], "largest_moves": "Co by 2.5 Å", "r2SCAN_energies_along_it_eV": [0.0, 0.25, 1.33, 2.22, 1.98, 1.41, 1.12]}, {"hop": 3, "between": ["B", "G"], "largest_moves": "Pd by 2.1 Å and Si by 2.1 Å", "r2SCAN_energies_along_it_eV": [1.12, 1.26, 1.55, 1.72, 1.79, 2.18, 2.41, 2.16, 1.96], "is_the_highest": true}], "a_sequence_of_hops_that_repeats": [1, 1, 2, 3, 3, 2], "at_the_highest_saddle": "Nearest to the guest are 4 Si at 2.31 to 2.46 Å, 1 Co at 2.52 Å and 1 Co at 2.78 Å."}, "r2SCAN_as_relaxed_by_sites_in_the_supercell_eV": {"96": 2.41}, "structures": {"about": "The cells are the host's r²SCAN ones. The atoms are those within 4.5 Å of the guest, in Å from it, as r²SCAN relaxed them. The saddle needn't lie beside the lowest form.", "space_group": "Fm-3m (225)", "conventional_cell_ang": [[5.315, 0.0, 0.0], [0.0, 5.315, 0.0], [0.0, 0.0, 5.315]], "supercell_ang": [[0.0, -10.63, 0.0], [-10.63, 0.0, 0.0], [0.0, 0.0, -10.63]], "lowest_form": ["Pd 0.00 0.00 0.00", "Si -1.44 1.44 -1.33", "Si -1.44 1.44 1.33", "Si -1.36 -1.47 1.41", "Si 1.47 1.36 -1.41", "Si 1.47 1.36 1.41", "Si -1.36 -1.47 -1.41", "Si 1.45 -1.45 1.39", "Si 1.44 -1.45 -1.39", "Co 0.02 2.61 2.63", "Co 0.02 2.61 -2.63", "Co -2.61 -0.02 2.63", "Co -2.61 -0.02 -2.63", "Co 2.72 2.62 0.00", "Co -2.62 -2.72 0.00", "Co 2.71 -0.05 2.67", "Co 0.05 -2.71 2.67", "Co 0.05 -2.71 -2.67", "Co 2.71 -0.05 -2.67", "Co 2.72 -2.72 0.00", "Si -3.96 1.29 -1.34", "Si -1.29 3.96 -1.34", "Si -3.96 1.29 1.34", "Si -1.29 3.96 1.34", "Si -1.28 1.28 4.00", "Si -1.28 1.28 -4.00", "Si 1.39 3.96 -1.33", "Si -3.96 -1.39 -1.33", "Si -3.96 -1.39 1.33", "Si 1.39 3.96 1.33", "Si 1.37 1.29 3.99", "Si -1.29 -1.37 3.99", "Si 1.37 1.29 -3.99", "Si -1.29 -1.37 -3.99", "Si 4.04 1.28 -1.34", "Si 4.04 1.28 1.34", "Si -1.28 -4.04 1.34", "Si -1.28 -4.04 -1.34", "Si 1.38 -1.38 4.00", "Si 1.38 -1.38 -4.00", "Si 4.06 -1.37 -1.32", "Si 4.06 -1.37 1.32", "Si 1.37 -4.06 1.32", "Si 1.37 -4.06 -1.32"], "highest_saddle": ["Pd 0.00 0.00 0.00", "Si -0.46 0.44 -2.22", "Si 2.21 0.56 0.77", "Si -1.67 1.68 -0.54", "Si -0.53 -2.29 0.71", "Co 0.95 -0.91 2.15", "Co -1.71 -0.88 2.01", "Si 2.15 0.48 -1.94", "Si -0.50 -2.22 -1.97", "Si -0.33 3.12 0.80", "Si -3.19 0.34 0.79", "Si 2.27 -2.29 0.72", "Si -0.49 0.49 3.34", "Si 2.19 -2.23 -1.96", "Si -3.19 0.38 -2.04", "Si -0.41 3.18 -2.06", "Co 0.86 1.78 -3.33", "Co -1.79 -0.89 -3.32", "Si 2.22 3.09 0.73", "Si -3.11 -2.24 0.70", "Co 3.50 1.76 -0.62", "Co -1.77 -3.56 -0.65", "Co 3.47 -0.87 2.01", "Co 0.88 -3.50 2.01", "Si 2.27 0.47 3.42", "Si -0.52 -2.29 3.41", "Si 2.22 3.11 -1.99", "Si -3.13 -2.24 -1.98"]}, "warnings_in_any_run_including_those_set_aside": {"cutoff_below_recommended": "The cutoff of 420 eV is below the recommended 500 eV.", "neb_end_point": "The last end point is at least 1.372 eV higher than another geometry on the same side of the energy maximum, so the barrier from this end point is underestimated."}, "run_times": ["a stretch of the search, which is many r²SCAN relaxations and elastic bands, in our DFT code, 3 runs (95 atoms): 3,443 to 6,628 s each on 16 vCPUs (AMD EPYC).", "r²SCAN single point, at the higher cutoff and on the finer mesh, in our DFT code, 3 runs (95 atoms): 305 to 348 s each on 16 vCPUs (AMD EPYC)."]}